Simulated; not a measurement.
{"material": "amorphous Er₂Ti₂O₇ on 4H-SiC", "family": "amorphous insulators on GaN and silicon carbide", "design": {"channel": "4H-SiC", "host": "Ti", "guest": "Er", "share": 0.5, "nitrogen": 0}, "what": "one cell of amorphous Er₂Ti₂O₇", "formula": "Er18Ti18O63", "method": "Quenched from the melt with the learned potential PET-MAD, which also gave the vibrations, and relaxed with its cell in r²SCAN (our DFT code). The gap with vibrations is from one snapshot, so its difference from the gap at rest is noisy. A gap is at Γ. It passes over one filled level for every 20 anions, and up to as many empty ones that are spread over fewer than ten atoms. The optical permittivity is from r²SCAN in VASP.", "check_against_measurements": {"summary": "Barriers for holes were compared with 18 photoemission values from three groups, mostly of simple oxides on GaN. A change of insulator within one group's values was 0.63 eV off, against 1.03 eV for predicting no change, but among the metal oxides alone it was hardly better than predicting no change. Barriers for electrons failed the same check (1.6 eV off, no better than no change), and oxynitrides, the interface's own dipole and the other properties are unchecked.", "properties": {"barrier for holes": {"bar": "missed, with an error in a change of 0.63 eV, where 0.5 was allowed and predicting no change gives 1.03", "least_change_taken_as_resolved": "0.65 eV"}}, "failed": {"barrier for electrons": "an error in a change of 1.63 eV, against a bar of 0.50 and 1.60 for predicting no change"}}, "known_limit": "Against 12 measured cases on GaN and SiC, ten of this method's conduction edges were within about 0.8 eV, as often high as low. MgO's was about 3 eV too low, and that of an oxide of Al and Ti 1.5 eV too high. So a change in the barrier for electrons between insulators was no better than predicting none. Where our DFT code holds a lanthanide's 4f shell in the core, it uses pslibrary's PAW files with an added f projector. That projector was set by agreement with VASP, so a repeat in VASP isn't wholly independent.", "caveats": ["The learned potential treated Er as Y. DFT has Er with its 4f shell in the core, so the edges leave out any 4f levels.", "By our own rule, a cell is partly crystallised if its cations' strongest Bragg peak is over half a perfect crystal's. Glassy ones have 0.15 to 0.4 of it, and some lie between.", "The hybrid's gaps of these glasses can miss those of real films by about 2 eV either way. Silica's is 9.9 eV against a measured 8.9 (Afanas'ev and Stesmans, 2000), and MgO's barriers on GaN are 2.3 eV for holes and 0.1 for electrons, against a measured 1.2 and 2.8 (Supardan and colleagues, 2019)."], "quench_ps": 14.1, "partly_crystallised": false, "density_g_cm3": 6.025, "optical_permittivity_zz": 4.013, "gap_ev": {"r2scan": 3.672, "hse06": 4.887, "dielectric_dependent_pbe0": 5.651, "dielectric_dependent_pbe0_with_vibrations": 5.457}, "cations": {"Er": {"anions_around": 6.889, "median_bond_angstrom": 2.286}, "Ti": {"anions_around": 5.278, "median_bond_angstrom": 1.919}}, "largest_force_left_ev_angstrom": 0.03, "structure_from_learned_potential": {"lattice_angstrom": [[11.148, 0.0, 0.0], [0.0, 11.148, 0.0], [0.0, 0.0, 11.148]], "sites_fractional": [["O", 0.8449, 0.1002, 0.1417], ["Er", 0.145, 0.1168, 0.4487], ["Er", 0.6214, 0.1457, 0.5072], ["O", 0.0372, 0.5431, 0.534], ["O", 0.1836, 0.5974, 0.3175], ["O", 0.837, 0.7108, 0.8712], ["O", 0.4877, 0.8912, 0.9474], ["Er", 0.1427, 0.1424, 0.874], ["O", 0.997, 0.5147, 0.9541], ["O", 0.0058, 0.281, 0.2084], ["Ti", 0.1642, 0.276, 0.1994], ["O", 0.6763, 0.2224, 0.3271], ["O", 0.984, 0.2268, 0.4974], ["O", 0.5538, 0.6515, 0.6242], ["O", 0.9975, 0.0202, 0.3151], ["Er", 0.6502, 0.9018, 0.3152], ["O", 0.3771, 0.4732, 0.369], ["O", 0.0589, 0.775, 0.361], ["Ti", 0.0766, 0.8706, 0.9329], ["O", 0.8253, 0.743, 0.6383], ["O", 0.9552, 0.6159, 0.185], ["Er", 0.4885, 0.7531, 0.7828], ["O", 0.9632, 0.1986, 0.7794], ["O", 0.4433, 0.1617, 0.2741], ["Ti", 0.6283, 0.9416, 0.0343], ["O", 0.7701, 0.0188, 0.4336], ["O", 0.4815, 0.1253, 0.6575], ["O", 0.5226, 0.9652, 0.4609], ["Ti", 0.3779, 0.2935, 0.3617], ["Ti", 0.6662, 0.3878, 0.36], ["Er", 0.1614, 0.9113, 0.6719], ["Ti", 0.9735, 0.375, 0.8598], ["O", 0.3452, 0.1661, 0.4897], ["O", 0.5278, 0.3341, 0.4619], ["O", 0.8698, 0.3096, 0.9742], ["O", 0.3821, 0.9074, 0.6956], ["O", 0.6186, 0.7974, 0.1306], ["Er", 0.9811, 0.6502, 0.7418], ["O", 0.2086, 0.3079, 0.3654], ["O", 0.9896, 0.8743, 0.7962], ["O", 0.7176, 0.505, 0.5017], ["Ti", 0.3368, 0.0798, 0.164], ["Er", 0.9118, 0.8709, 0.4549], ["O", 0.2813, 0.6441, 0.5571], ["Ti", 0.9459, 0.975, 0.1664], ["Ti", 0.3938, 0.9948, 0.5503], ["Er", 0.8697, 0.1799, 0.3299], ["O", 0.428, 0.1395, 0.0355], ["Ti", 0.1393, 0.6552, 0.4826], ["Ti", 0.1626, 0.5717, 0.9811], ["O", 0.8374, 0.8654, 0.2294], ["Er", 0.9027, 0.4042, 0.5338], ["O", 0.6412, 0.858, 0.7628], ["O", 0.4403, 0.5816, 0.1622], ["Ti", 0.3025, 0.5131, 0.2261], ["Ti", 0.7967, 0.8516, 0.7924], ["O", 0.3535, 0.9227, 0.1716], ["O", 0.2084, 0.9464, 0.8755], ["O", 0.3339, 0.3787, 0.6466], ["O", 0.5226, 0.6405, 0.9469], ["Ti", 0.0843, 0.703, 0.2188], ["Er", 0.4122, 0.7607, 0.0828], ["O", 0.1312, 0.3395, 0.8741], ["Ti", 0.9012, 0.1272, 0.6405], ["O", 0.5303, 0.3793, 0.9966], ["Er", 0.3298, 0.3405, 0.9762], ["O", 0.0278, 0.8236, 0.0962], ["Ti", 0.333, 0.223, 0.6608], ["Er", 0.8154, 0.7263, 0.0726], ["O", 0.7193, 0.7506, 0.4231], ["Er", 0.4236, 0.5148, 0.5503], ["Er", 0.5805, 0.2199, 0.1316], ["Er", 0.4707, 0.0614, 0.8481], ["O", 0.607, 0.4177, 0.2185], ["O", 0.9175, 0.4563, 0.7275], ["O", 0.2111, 0.1947, 0.0557], ["O", 0.0672, 0.7637, 0.5925], ["Er", 0.9011, 0.4347, 0.1309], ["O", 0.7772, 0.2297, 0.5911], ["O", 0.6144, 0.0261, 0.1699], ["Ti", 0.5719, 0.523, 0.0564], ["O", 0.0125, 0.0254, 0.9919], ["O", 0.2227, 0.6744, 0.1074], ["O", 0.174, 0.4442, 0.1157], ["O", 0.7353, 0.5455, 0.0722], ["Er", 0.8386, 0.1145, 0.9302], ["O", 0.6401, 0.0985, 0.9467], ["O", 0.0014, 0.005, 0.5731], ["O", 0.294, 0.5279, 0.912], ["O", 0.8132, 0.0231, 0.7382], ["O", 0.2032, 0.1143, 0.2562], ["O", 0.1951, 0.1246, 0.6666], ["O", 0.1229, 0.7059, 0.8828], ["Ti", 0.7042, 0.6615, 0.5531], ["O", 0.7824, 0.9088, 0.9704], ["O", 0.8347, 0.3886, 0.3344], ["O", 0.3506, 0.3455, 0.1903], ["O", 0.3384, 0.2055, 0.8295], ["O", 0.2506, 0.946, 0.4945]]}, "structure_after_r2scan": {"lattice_angstrom": [[11.145, -0.144, -0.15], [-0.144, 11.138, 0.087], [-0.15, 0.087, 10.84]], "sites_fractional": [["O", 0.8389, 0.1022, 0.136], ["Er", 0.1399, 0.1129, 0.4457], ["Er", 0.6176, 0.1444, 0.5041], ["O", 0.064, 0.5176, 0.5197], ["O", 0.1997, 0.614, 0.3288], ["O", 0.8364, 0.7142, 0.8863], ["O", 0.4889, 0.8846, 0.9404], ["Er", 0.1365, 0.1492, 0.8642], ["O", 0.9969, 0.5196, 0.9418], ["O", 0.0014, 0.275, 0.2036], ["Ti", 0.1601, 0.2758, 0.1949], ["O", 0.6744, 0.2203, 0.3226], ["O", 0.9821, 0.2216, 0.493], ["O", 0.5676, 0.6415, 0.629], ["O", 0.9916, 0.0239, 0.3184], ["Er", 0.6429, 0.9013, 0.3168], ["O", 0.3777, 0.4711, 0.3711], ["O", 0.0523, 0.7662, 0.3819], ["Ti", 0.0818, 0.8809, 0.9426], ["O", 0.8374, 0.7426, 0.6415], ["O", 0.9585, 0.6263, 0.1802], ["Er", 0.4873, 0.7491, 0.7726], ["O", 0.9581, 0.2029, 0.7724], ["O", 0.4422, 0.171, 0.2665], ["Ti", 0.6287, 0.9433, 0.0301], ["O", 0.7654, 0.02, 0.433], ["O", 0.4798, 0.1211, 0.6583], ["O", 0.5168, 0.9649, 0.4554], ["Ti", 0.3764, 0.2959, 0.3566], ["Ti", 0.6685, 0.385, 0.3586], ["Er", 0.1568, 0.9102, 0.6749], ["Ti", 0.9711, 0.3753, 0.8494], ["O", 0.3445, 0.1604, 0.4832], ["O", 0.5322, 0.33, 0.4636], ["O", 0.8694, 0.3133, 0.9696], ["O", 0.3774, 0.905, 0.6984], ["O", 0.6159, 0.7963, 0.1352], ["Er", 0.9781, 0.6529, 0.7692], ["O", 0.2067, 0.301, 0.3645], ["O", 0.9914, 0.8738, 0.801], ["O", 0.73, 0.5051, 0.4959], ["Ti", 0.3329, 0.0778, 0.1609], ["Er", 0.9029, 0.8731, 0.4454], ["O", 0.3072, 0.6379, 0.5713], ["Ti", 0.9427, 0.9798, 0.1641], ["Ti", 0.3892, 0.9915, 0.547], ["Er", 0.8646, 0.1812, 0.3243], ["O", 0.4248, 0.1416, 0.0313], ["Ti", 0.156, 0.6465, 0.502], ["Ti", 0.16, 0.5738, 0.9917], ["O", 0.8365, 0.8665, 0.2338], ["Er", 0.9114, 0.4027, 0.5257], ["O", 0.6449, 0.8483, 0.7544], ["O", 0.4444, 0.5835, 0.1641], ["Ti", 0.2992, 0.5228, 0.2256], ["Ti", 0.7988, 0.8524, 0.7928], ["O", 0.3575, 0.9215, 0.1674], ["O", 0.2107, 0.9605, 0.878], ["O", 0.3382, 0.3767, 0.6454], ["O", 0.5225, 0.6408, 0.9423], ["Ti", 0.0889, 0.7114, 0.2323], ["Er", 0.4166, 0.7583, 0.0802], ["O", 0.1291, 0.3436, 0.8676], ["Ti", 0.898, 0.1243, 0.6305], ["O", 0.5277, 0.378, 0.9911], ["Er", 0.3314, 0.3387, 0.9672], ["O", 0.0468, 0.8427, 0.1149], ["Ti", 0.3329, 0.2208, 0.6534], ["Er", 0.8039, 0.726, 0.0829], ["O", 0.7193, 0.7544, 0.426], ["Er", 0.4377, 0.5076, 0.5527], ["Er", 0.5812, 0.2174, 0.1263], ["Er", 0.4536, 0.0553, 0.8492], ["O", 0.5956, 0.4132, 0.2186], ["O", 0.9157, 0.4647, 0.7168], ["O", 0.2082, 0.199, 0.0486], ["O", 0.092, 0.7377, 0.6268], ["Er", 0.9155, 0.4392, 0.128], ["O", 0.7765, 0.2302, 0.5807], ["O", 0.6117, 0.0263, 0.1689], ["Ti", 0.5705, 0.5213, 0.0567], ["O", 0.007, 0.0332, 0.9869], ["O", 0.2308, 0.6742, 0.1192], ["O", 0.1455, 0.4552, 0.1322], ["O", 0.7351, 0.5429, 0.0787], ["Er", 0.8336, 0.1195, 0.9259], ["O", 0.6341, 0.0968, 0.9386], ["O", 0.9988, 0.9968, 0.5724], ["O", 0.292, 0.5275, 0.9295], ["O", 0.8127, 0.022, 0.7386], ["O", 0.2004, 0.1091, 0.2517], ["O", 0.1891, 0.1269, 0.6587], ["O", 0.1251, 0.7172, 0.9032], ["Ti", 0.7146, 0.6572, 0.5569], ["O", 0.7823, 0.9123, 0.9744], ["O", 0.837, 0.387, 0.325], ["O", 0.3351, 0.3564, 0.1816], ["O", 0.3321, 0.2037, 0.8254], ["O", 0.2416, 0.9432, 0.4939]]}, "run_times": ["r²SCAN and HSE06 on the channel's crystal in our DFT code (8 atoms): 8 s on 16 vCPUs (Intel Xeon).", "melt, quench and vibrations of the glass with PET-MAD, 6 runs (99 atoms): 1,523 to 1,860 s each on 4 vCPUs (AMD EPYC).", "r²SCAN relaxation of the glass in our DFT code, 6 runs (99 atoms): 269 to 565 s each on 16 vCPUs (Intel Xeon).", "levels of the glass in our DFT code, once with HSE06 and twice with dielectric-dependent PBE0, 6 runs (99 atoms): 310 to 851 s each on 16 vCPUs (Intel Xeon).", "melt and quench of the insulator on the channel with PET-MAD, 10 runs (279 atoms): 729 to 2,580 s each on 16 vCPUs (AMD EPYC, Intel Xeon).", "r²SCAN relaxation of the stack in our DFT code, 10 runs (375 atoms): 301 to 792 s each on 16 vCPUs (Intel Xeon)."]}